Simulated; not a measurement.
{"molecule": "Mo(CO)(PH3)", "what": "The cross section and rate for the ionisation of carbonyl(phosphine)molybdenum by electrons, with its polarisability, in the gas", "formula": "CH3MoOP", "ligands": {"CO": "carbonyl", "PH3": "phosphine"}, "about": "Each species is calculated as one molecule in vacuum, in its lowest form found. Molecules are chosen to fill series, and some have never been made.", "series": ["The ions of M(CO)(PH3), in the gas", "The ions of Mo(CO)L (L neutral), in the gas", "The ions of Mo(CO)ₙ(PH3), in the gas"], "method": {"structure": "The lowest form found of the neutral, a triplet, from starts that the learned potential OrbMol-v2 proposed. It was relaxed in ωB97X-D3(BJ), in PySCF.", "cross_section": "The binary-encounter-Bethe (BEB) model of Kim and Rudd (Phys. Rev. A 50, 3954), a formula with no fitted constant, on the binding and kinetic energies of Hartree–Fock orbitals from PySCF 2.15.1. Those are in def2-TZVP. The level with the largest share (87%) of the orbital that ωB97X-D3(BJ)'s ion lacks is moved to ωB97M-V's vertical ionisation energy, as is any that lies above that, and the others keep Hartree–Fock's energies, which are often too deep. The rates depend strongly on those levels, so they're rougher than the peak. It's the total over all the ions that a collision gives, but leaves out excitation followed by autoionisation. Orbitals of like energies are listed together. Atoms beyond Ne have that basis uncontracted, and SBKJC core potentials, after Huo and Kim (Chem. Phys. Lett. 319, 576). Ionisation from those cores is left out.", "on_G₀W₀'s_levels": "The same sum, on ωB97X-D3(BJ)'s orbitals in that basis, with their binding energies from PySCF's G₀W₀ (density-fitted, by analytic continuation), and with no level moved. Each estimates a band of the photoelectron spectrum, without spin–orbit coupling, though beyond about 20 eV a real band often breaks up into satellites. Levels that DFT puts deeper than 40 eV only keep DFT's energies, and are marked so. A level's make-up is Löwdin's, in the free atoms' orbitals. Each spin has levels of its own, which only roughly stand for the ion's multiplets.", "dipole_and_polarisability": "ωB97M-V without its VV10 term, in PySCF, with all electrons in x2c-TZVPPall and diffuse functions. The polarisability is the electronic part alone, from the dipole in small static fields."}, "checks_against_measurements": ["On 1 measured peak cross section of a transition metal's compound, BEB on Hartree–Fock's levels is off by 0.30 Å² (2.0%), but that is too few to judge. BEB on G₀W₀'s levels is off by 9.7%.", "The rates, and the cross sections away from the peak, aren't checked.", "On 23 measured first photoelectron bands of transition metals' compounds (mostly closed shells), G₀W₀ is off by a mean of 0.25 eV (2.6%) and at most 0.7 eV, which passes the limit of 5% that was set beforehand. Their deeper levels aren't checked.", "On 16 measured polarisabilities (of hydrides, halides, three metallocenes and OsO4), ωB97M-V is off by a mean of 0.31 Å³ (3.6%), which passes the limit of 6% that was set beforehand, as do its trends. It had no case like this one, so this counts as unchecked."], "doubts": ["Some of these results are doubtful; see the notes after them."], "vertical_ionisation_energy_eV": {"ωB97M-V": 6.41, "PBE0-D3(BJ)": 6.54, "r²SCAN-D4": 6.64, "B2GP-PLYP-D3(BJ)": 6.67, "CCSD(T)": 6.62}, "Hartree–Fock_orbitals_[binding_eV,kinetic_eV,electrons]": [[6.3, 40.2, 1, "moved to the ionisation energy"], [6.7, 38.6, 1], [8.3, 38.4, 1], [8.9, 49.5, 2], [9.3, 48.2, 1], [12.1, 24.3, 1], [12.3, 29.6, 1], [13.6, 37.5, 1], [13.6, 47.4, 1], [14.2, 32.2, 1], [14.3, 44.9, 1], [14.8, 17.3, 2], [15.0, 50.8, 1], [15.5, 28.9, 1], [15.7, 52.2, 1], [15.9, 36.4, 1], [18.6, 64.7, 1], [19.7, 63.2, 1], [23.9, 10.8, 2], [36.9, 74.7, 1], [37.8, 76.7, 1], [45.2, 50.9, 1], [46.9, 49.2, 2], [50.9, 49.0, 3], [78.0, 32.7, 1], [81.4, 32.2, 1], [306.4, 436.1, 2], [558.5, 794.4, 2]], "BEB_cross_section_Å²": {"8 eV": 0.455, "10 eV": 1.41, "12 eV": 2.48, "15 eV": 4.15, "20 eV": 7.22, "30 eV": 11.1, "50 eV": 13.9, "70 eV": 14.3, "100 eV": 13.7, "200 eV": 10.8, "500 eV": 6.28, "1000 eV": 3.8}, "its_peak": {"eV": 68, "Å²": 14.3}, "BEB_rate_coefficient_for_Maxwellian_electrons_m³_per_s": {"kT = 2 eV": {"value": 1.6e-15, "with_the_methods'_highest_and_lowest_ionisation_energies": [1.5e-15, 1.6e-15]}, "kT = 3 eV": {"value": 7.4e-15, "with_the_methods'_highest_and_lowest_ionisation_energies": [7.1e-15, 7.4e-15]}, "kT = 5 eV": {"value": 3.2e-14, "with_the_methods'_highest_and_lowest_ionisation_energies": [3.1e-14, 3.2e-14]}, "kT = 10 eV": {"value": 1.2e-13, "with_the_methods'_highest_and_lowest_ionisation_energies": [1.2e-13, 1.2e-13]}}, "on_G₀W₀'s_levels": {"G₀W₀_levels_[binding_eV,kinetic_eV,electrons,make-up]": [[6.3, 46.2, 1, "69% Mo 4d"], [6.7, 43.1, 1, "68% Mo 4d"], [6.8, 37.5, 1, "72% Mo 4d, 25% Mo 5s"], [7.0, 48.5, 1, "77% Mo 4d"], [7.2, 46.0, 2, "84% Mo 4d"], [11.2, 26.8, 1, "52% P 3p"], [11.5, 28.3, 1, "49% P 3p, 21% Mo 4d"], [13.0, 34.1, 2, "26% P 3p, 26% H 1s"], [13.1, 51.1, 3, "45% O 2p, 26% C 2p"], [13.3, 42.5, 1, "48% O 2p, 23% C 2p"], [13.7, 24.8, 1, "35% H 1s, 35% P 3p"], [13.9, 19.1, 1, "44% H 1s, 43% P 3p"], [14.3, 31.2, 2, "28% P 3p, 25% O 2p"], [16.6, 64.1, 2, "41% O 2p, 24% C 2s"], [21.1, 10.7, 2, "56% P 3s, 36% H 1s"], [31.7, 76.8, 2, "58% O 2s"], [42.2, 50.0, 2, "99% Mo 4p", "DFT's"], [43.4, 49.0, 2, "96% Mo 4p", "DFT's"], [44.1, 49.5, 2, "98% Mo 4p", "DFT's"], [70.2, 32.9, 2, "96% Mo 4s", "DFT's"], [280.7, 435.4, 2, "99% C 1s", "DFT's"], [522.6, 793.7, 2, "100% O 1s", "DFT's"]], "BEB_cross_section_Å²": {"8 eV": 0.909, "10 eV": 2.45, "12 eV": 3.82, "15 eV": 6.09, "20 eV": 9.69, "30 eV": 14.0, "50 eV": 16.9, "70 eV": 17.1, "100 eV": 16.3, "200 eV": 12.6, "500 eV": 7.24, "1000 eV": 4.36}, "its_peak": {"eV": 64, "Å²": 17.2}, "BEB_rate_coefficient_for_Maxwellian_electrons_m³_per_s": {"kT = 2 eV": 2.6e-15, "kT = 3 eV": 1.1e-14, "kT = 5 eV": 4.5e-14, "kT = 10 eV": 1.6e-13}, "agreement": "Its first level, at 6.27 eV, is 2% below ωB97M-V's vertical ionisation energy. Its peak is 20% above that on Hartree–Fock's levels, and its rate at kT = 3 eV is 53% above theirs."}, "in_ωB97M-V": {"dipole_moment_D": 4.93, "mean_polarisability_Å³": 15.1}, "atoms_in_ωB97X-D3(BJ)_Å": "Mo 0.000 0.000 0.000; C 1.280 0.318 -1.315; O 2.143 0.460 -2.095; P 1.731 -1.378 0.685; H 2.939 -1.390 -0.046; H 1.540 -2.781 0.748; H 2.303 -1.262 1.977", "notes_on_the_results": {"doubts": ["The quintet of Mo(CO)(PH3) lies too close to its triplet to be sure of its spin."]}, "run_times": ["ωB97X-D3(BJ) relaxations of a neutral species, with its vibrations, and its single points in four functionals and with spin–orbit coupling, and its ions at that structure, its Hartree–Fock orbitals and its dipole in small fields, in PySCF (7 atoms): 1,797 s on 4 vCPUs (AMD EPYC).", "ωB97X-D3(BJ) single points of a neutral and its cation, with the neutral's Hartree–Fock orbitals and G0W0 levels, in PySCF (7 atoms): 106 s on 4 vCPUs (Intel Xeon)."]}